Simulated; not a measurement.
{"formula": "Fr3Li2F5", "space_group": "Fmm2", "property": "spin–orbit splittings at the band edges", "method": {"name": "r²SCAN with spin–orbit coupling", "program": "dft", "known_error": "In our tests on 11 semiconductors with no atom heavier than tellurium, r²SCAN's split-off energies were typically 5% under the measured ones (in Carrier and Wei, arXiv:cond-mat/0403409), while its gaps are usually too narrow, and its spin splittings have had only one test against measurement (Sakano et al., arXiv:1205.3005)."}, "notes": ["The bands, and so the gap, were made self-consistent with spin–orbit coupling, with no atom moved.", "Coordinates of k are in the reciprocal axes of the conventional cell.", "The remaining notes are on the crystal's structure and ground state.", "Nearly all the compounds of Fr from which the hull is built are copies of like elements' compounds, so a missing competing phase is likelier than usual.", "The gap of a halide in r²SCAN is typically 25 to 35% too narrow, by our tests.", "With spin–orbit coupling a gap in r²SCAN is usually too narrow, so it needn't be nearer the real one than the gap without."], "structure": {"cell": {"a": 5.99, "b": 22.682, "c": 6.06}, "sites": [["Fr", "4a", 0, 0, 0], ["Fr", "8c", 0, 0.1373, 0.4961], ["Li", "8c", 0, 0.2214, 0.0239], ["F", "4a", 0, 0, 0.5012], ["F", "8b", 0.25, 0.25, 0.1885], ["F", "8c", 0, 0.1408, 0.9945]], "relaxed_in": "r²SCAN", "starting_structure": "a guess, made by putting other elements into another crystal's structure, with its cell estimated from like compounds, by learned potentials and a fit to DFT's volumes"}, "values": {"r²SCAN_gap_without_the_coupling_eV": 5.76, "r²SCAN_gap_with_the_coupling_eV": 5.56, "valence_top_at": "near k = (0, 0.38, 1)", "conduction_bottom_at": "Γ", "valence_spin_splitting_meV": 0, "valence_spin_splitting_coefficient_α_eV_Å": "under 0.05", "conduction_spin_splitting_meV": 0, "conduction_spin_splitting_coefficient_α_eV_Å": "under 0.05"}, "ground_state": {"method": "r²SCAN", "program": "dft", "energy_above_hull_meV_per_atom": 56, "magnetic_order": "none"}, "notes_on_the_results": {"notes": ["Without the coupling, neither edge is a threefold level that lies clear of the other bands, so no split-off energy is given.", "Spins at the valence edge: the band's two branches lie within 1 meV of each other. Near the zone-boundary point k = (0, 0, 1) they have no splitting that is linear in k, or one with a coefficient under 0.05 eV Å. The fit gives about 0.011, which is too small to be resolved here.", "Spins at the conduction edge: the band's two branches lie within 1 meV of each other. Near Γ they have no splitting that is linear in k, or one with a coefficient under 0.05 eV Å. The fit gives about 0.014, which is too small to be resolved here."]}, "run_times": {"this_property": ["r²SCAN+SOC single point with band energies (10 atoms, 40 k-points, with a search for the band edges over many further k-points): 3.6 min on 16 vCPUs (Intel Xeon)."]}}